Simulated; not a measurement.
{"formula": "RbZn4(BO3)3", "space_group": "P2/c", "property": "self-trapping of a carrier as a small polaron", "of": {"carrier": "electron"}, "method": {"name": "r²SCAN supercell at one k-point, searched from several distortions in PBEsol, with the carrier's self-interaction avoided by taking its energy from an orbital of the distorted, neutral cell and its forces from a run with a twentieth of it, and corrected for the cell's size", "program": "VASP 6.6.1, with our DFT code for the permittivities, and pydefect 0.10.1 for the correction", "known_error": "In 34 cases in oxides and halides, of which only three were free holes, it agreed with measurement on whether a carrier traps itself."}, "notes": ["A starting distortion around a single atom was calculated for Zn, and for no other element.", "Only a few of the crystal's bonds and sites were distorted, so a trap elsewhere isn't ruled out.", "The remaining notes are on the crystal's structure and ground state.", "The gap in r²SCAN is typically 20 to 30% too narrow, by our tests."], "structure": {"cell": {"a": 6.854, "b": 5, "c": 12.696, "beta": 92.46}, "sites": [["Rb", "2e", 0, 0.2289, 0.25], ["Zn", "4g", 0.209, 0.3348, 0.5609], ["Zn", "4g", 0.487, 0.1494, 0.1246], ["B", "2f", 0.5, 0.6538, 0.25], ["B", "4g", 0.1897, 0.1531, 0.9535], ["O", "2f", 0.5, 0.3773, 0.25], ["O", "4g", 0.0436, 0.2525, 0.8914], ["O", "4g", 0.2628, 0.1057, 0.4381], ["O", "4g", 0.2737, 0.2956, 0.0378], ["O", "4g", 0.4065, 0.2087, 0.669]], "relaxed_in": "r²SCAN", "starting_structure": "a measured one from the Crystallography Open Database"}, "values": {"trapping_energy_eV": 0.0}, "ground_state": {"method": "r²SCAN", "program": "our DFT code", "energy_above_hull_meV_per_atom": 4, "magnetic_order": "none"}, "notes_on_the_results": {"notes": ["The supercell has 68 atoms, and its images lie 8.5 Å apart. In that cell, at one mean-value k-point, away from Γ, VASP relaxed three starting distortions with PBEsol, in which none bound the electron, and then the likeliest of them with r²SCAN. In r²SCAN, at that k-point, the undistorted cell's lowest empty orbital is 50% on O, 36% on Zn and 10% on Rb, counting only what lies within spheres about the atoms, which would miss much of it if it is s-like.", "No self-trapped electron was found. Held on a single Zn (one with 4 O neighbours), it costs 0.60 eV more than a free electron at the conduction-band bottom, and is on the verge of spreading out. So the trapping energy is given as 0. A large polaron, wider than the cell, isn't ruled out."]}, "run_times": {"this_property": ["Our DFT code, r²SCAN single point (34 atoms, 24 k-points): 45 s on 4 vCPUs (Intel Xeon).", "Our DFT code, r²SCAN DFPT Γ-point phonons, permittivity and Born charges with their ground state (34 atoms, 24 k-points, further k-points of its own for the field's response): 3.3 min on 16 vCPUs (Intel Xeon).", "pydefect, finite-size charge corrections, 2 runs: 2 to 6 s each on 4 vCPUs."]}}